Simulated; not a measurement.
{"formula": "Sr2Pt2In", "space_group": "C2/c", "property": "plasma frequency and Fermi velocity", "method": {"name": "r²SCAN", "program": "The DFT code and BoltzTraP2 26.3.1", "known_error": "In our tests on 28 metals, its plasma frequencies missed the measured ones by 13% in the median and were mostly too high, most of all in the magnets Fe and FeSn, at 1.7 and 2.6 times the measured."}, "notes": ["BoltzTraP2 interpolated the bands from 1691 irreducible k-points. The sums over the Fermi surface are at 300 K, without spin–orbit coupling. The plasma frequency is Drude's, unscreened. All electrons are taken to have one mean free path λ, which isn't calculated. Correlations that make electrons heavier are left out."], "caution": "Some of these results are doubtful; see the notes after them.", "values": {"plasma_frequency_eV": 2.35, "rms_fermi_velocity_1e5_m_per_s": 3.77, "resistivity_times_mean_free_path_1e-16_ohm_m2": 39.0, "lowest_plasma_frequency_eV": 1.97, "highest_plasma_frequency_eV": 2.84, "resistivity_times_mean_free_path_along_best_axis_1e-16_ohm_m2": 30.8, "resistivity_times_mean_free_path_along_worst_axis_1e-16_ohm_m2": 51.1}, "structure": {"cell": {"a": 10.351, "b": 6.016, "c": 8.311, "beta": 103.2}, "sites": [["Sr", "8f", 0.1478, 0.1429, 0.1468], ["Pt", "8f", 0.1376, 0.3615, 0.502], ["In", "4e", 0, 0.6327, 0.25]], "relaxed_in": "r²SCAN", "starting_structure": "a measured one from the Crystallography Open Database"}, "ground_state": {"method": "r²SCAN", "program": "dft", "energy_above_hull_meV_per_atom": 0, "magnetic_order": "none"}, "notes_on_the_results": {"notes": ["The plasma frequency is 2.84 eV at 8° from c, 2.13 at 8° from the normal to the bc plane and 1.97 along b, with a root mean square of 2.35.", "The resistivity times λ is 30.8 × 10⁻¹⁶ Ω m² at 26° from c, 40.2 at 26° from the normal to the bc plane and 51.1 along b, with a harmonic mean of 39.0.", "These figures aren't quite converged: between the two densest k-meshes that were used, the lowest, the middle and the highest plasma frequency differ by 0.02, 0.11 and 0.23 eV, and their root mean square by 6%."]}, "run_times": {"this_property": ["r²SCAN single point with band energies, 8 runs (10 atoms, 192 k-points): from 12 s (bands at 88 k-points) to 60 s (bands at 845 k-points) on 16 vCPUs, summing to 3.6 min.", "BoltzTraP2, band interpolation and Boltzmann transport, 4 runs (10 atoms, 6 bands): from 3 s (88 irreducible k-points) to 11 s (1,691 irreducible k-points) on 4 vCPUs (Intel Xeon), summing to 21 s.", "Together these used 58 vCPU-minutes."]}}